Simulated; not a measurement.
{"formula": "GdZn2", "space_group": "Imma", "property": "Bader charges", "method": {"name": "r²SCAN, with Bader's analysis of the density", "program": "our DFT code", "known_error": "In our tests on over 100 crystals, our DFT code's and VASP's mean charges of an element differed by 0.01 e in the median, and by about 0.3 e at most, in perchlorates, where our DFT code's match a calculation with all the electrons."}, "notes": ["A Bader charge is not an oxidation state: in a salt it's usually smaller, and in an alloy it also counts how the atoms share the space.", "Our own script averages the atoms' charges, and gives any maximum of the density on a bond between two like atoms of a non-metal or metalloid to those atoms.", "Electrons between the atoms, as in an electride, count as an atom's unless the density has a maximum there.", "The remaining notes are on the crystal's structure and ground state.", "r²SCAN can choose the wrong magnetic order in a metal."], "structure": {"cell": {"a": 4.45, "b": 7.131, "c": 7.607}, "sites": [["Gd", "4e", 0, 0.25, 0.0319], ["Zn", "8h", 0, 0.044, 0.6657]], "relaxed_in": "r²SCAN", "starting_structure": "a calculated one from the Materials Project"}, "values": {"mean_charges_e": {"Gd": 1.4, "Zn": -0.7}, "mean_basin_volumes_Å3": {"Gd": 19.3, "Zn": 20.5}}, "ground_state": {"method": "r²SCAN", "program": "our DFT code", "energy_above_hull_meV_per_atom": 0, "magnetic_order": "ferromagnetic"}, "run_times": {"this_property": ["Our DFT code, r²SCAN single point with Bader charges (6 atoms, 768 k-points, spin-polarised): 70 s on 4 vCPUs (AMD EPYC)."]}}